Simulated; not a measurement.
{"formula": "Ag2SnSe3", "space_group": "Imm2", "property": "point defect", "of": {"defect": "Sb on Sn's site"}, "method": {"name": "r²SCAN+rVV10 supercell at one k-point, searched from several starting structures in PBEsol, corrected for its size, and set against HSE06's band edges", "program": "VASP 6.6.1, with our DFT code for the band edges and the permittivity, and pydefect 0.10.1 for the correction", "known_error": "Twenty donors' levels were 0.15 eV from measured ones on average, but the seven deeper than 0.1 eV were 0.4 off and the worst 1.4; formation energies were 0.5 eV off for Schottky and Frenkel pairs, nearly all in halides, and a like calculation of neutral oxygen vacancies was 0.8 eV off; those tests had no host whose gap r²SCAN closes."}, "notes": ["Charges from +1 to −1 were calculated, in a supercell of 48 atoms whose images lie 10.4 Å apart. There, at one mean-value k-point, away from Γ, VASP relaxed nine defect structures with PBEsol, and then, with r²SCAN+rVV10, the best at each charge that the defect held. A relaxation stops, often at its first step in the second functional, once it is predicted to gain under 4 meV more in the first or 8 meV in the second, and that gain is counted. One that runs out of steps may have up to 50 meV left. The size correction (after Kumagai and Oba) uses a static permittivity of 10.0 to 13.0 by axis, from our DFT code's perturbation theory with r²SCAN. That functional gives this crystal next to no gap, so the permittivity is a rough one, from a coarse k-mesh that avoids the points of high symmetry, and with the response to a field in HSE06.", "The values leave out spin–orbit coupling.", "The remaining notes are on the crystal's structure and ground state.", "r²SCAN+rVV10 puts Cu's and Ag's filled d levels too high, so such a compound's gap is typically 0.6 to 1.1 eV too narrow, and can close."], "caution": "Some of these results are doubtful; see the notes after them.", "structure": {"cell": {"a": 4.216, "b": 12.638, "c": 6.156}, "sites": [["Ag", "4d", 0, 0.3357, 0], ["Sn", "2a", 0, 0, 0.0338], ["Se", "2b", 0, 0.5, 0.2707], ["Se", "4d", 0, 0.1679, 0.2512]], "relaxed_in": "r²SCAN+rVV10", "starting_structure": "a calculated one from the Open Quantum Materials Database"}, "values": {"host_band_gap_eV": 0.11, "stable_charges": [1, 0], "transition_levels": [{"charges": "+1/0", "above_valence_band_eV": 0.05, "below_conduction_band_eV": 0.06}], "formation_energy_with_fermi_level_at_valence_band_top_eV": {"+1": 0.47, "0": 0.53, "-1": 0.89}, "formation_energy_with_fermi_level_in_mid_gap_eV": 0.53, "growth_for_these_energies": {"favours_the_defect": "most", "chemical_potentials_from_elements_at_0_K_eV": {"Sb": -0.66, "Sn": -1.24}, "in_equilibrium_with": ["the phases into which the crystal would decompose, in its place", "solid Ag₈SnSe₆ from the Materials Project", "solid AgSe₂ (structure by analogy)", "solid AgSbSe₂ (structure by analogy)"]}, "unpaired_electrons": {"+1": 0, "0": 1}}, "ground_state": {"method": "r²SCAN+rVV10", "program": "our DFT code", "energy_above_hull_meV_per_atom": 34, "magnetic_order": "none"}, "notes_on_the_results": {"notes": ["Aligned by the mean electrostatic potential, HSE06's valence-band top lies 0.35 eV below r²SCAN+rVV10's, and its conduction-band bottom 0.19 eV below r²SCAN+rVV10's, whose bands overlap by 0.05 eV with the supercell's settings. Since its bands meet or nearly do, r²SCAN+rVV10's edges needn't be the same states as HSE06's, so whatever rests on them is rough. Unless it is said below, a deep level stays put while those edges move, so its depth changes by that edge's shift.", "No negative state was found to be stable in the gap (though the crossing (0/−1) lies only 0.26 eV inside the conduction band).", "At a charge of +1, it has 4 Se at 2.52 to 2.70 Å, where Sn had 4 Se at 2.51 to 2.66 Å. At a charge of 0, with one unpaired electron and 66% of the atoms' spin on four Se and one Sb, it has 4 Se at 2.55 to 2.82 Å, where Sn had 4 Se at 2.51 to 2.66 Å.", "These energies put the crystal 34 meV per atom above its competing phases of other formulas, so it is taken as level with them, which narrows the chemical potentials' range or fixes them.", "Not every starting structure settled in the search for a distortion that traps an electron at a charge of +1, so a lower state at a charge of 0 may have been missed.", "The level (+1/0) lies inside r²SCAN's own valence band, and would leave the gap if it moved with that edge to HSE06's. The level (+1/0) lies so near the valence-band top that the charge +1 may not be stable. Only the nearest neighbours are listed, so longer bonds may be left out.", "The remaining notes are on the crystal's structure and ground state.", "Another structure of this formula, one built by analogy in space group Cc, lies 16 meV per atom below the crystal."]}, "run_times": {"this_property": ["Our DFT code, r²SCAN single point, 2 runs (6 atoms): 8 s (72 k-points) and 24 s (540 k-points) on 4 vCPUs (AMD EPYC).", "Our DFT code, r²SCAN single point with band energies, 2 runs (6 atoms, 320 k-points): 13 s (bands at 210 k-points) and 27 s (bands at 711 k-points) on 16 vCPUs (AMD EPYC).", "Our DFT code, r²SCAN single point with band energies, 3 runs (6 atoms): from 12 s (135 k-points, bands at 4 k-points) to 23 s (320 k-points, bands at 36 k-points) on 4 vCPUs (AMD EPYC), summing to 56 s.", "Our DFT code, HSE06 single point with band energies, 3 runs (6 atoms, 135 k-points): from 2.1 min (bands at 5 k-points) to 2.4 min (bands at 7 k-points) on 16 vCPUs (AMD EPYC), summing to 6.8 min.", "Our DFT code, HSE06 single point (6 atoms, 135 k-points): 65 s on 16 vCPUs (AMD EPYC).", "Our DFT code, r²SCAN DFPT permittivity and Born charges with their ground state, stopped by an error (6 atoms, 48 k-points): 80 s on 16 vCPUs (AMD EPYC).", "Our DFT code, HSE06 DFPT permittivity and Born charges with their ground state (6 atoms, 48 k-points): 24 min on 16 vCPUs (AMD EPYC).", "Our DFT code, r²SCAN DFPT Γ-point phonons with their ground state (6 atoms, 48 k-points): 8.5 min on 4 vCPUs (AMD EPYC).", "pydefect, finite-size charge corrections, 8 runs: 2 to 3 s each on 4 vCPUs (AMD EPYC), summing to 23 s.", "Its runs, timed or not, include those on the perfect crystal, and any on an element, but not those behind its hull of competing phases."]}}